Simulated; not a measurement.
{"formula": "Cs2RbUCl6", "space_group": "Pmmn", "property": "relaxed structure and formation energy", "method": {"name": "r²SCAN+U (U = 1 eV on uranium)", "program": "dft", "known_error": "On oxides and halides of Ce and uranium in our tests, it missed measured formation enthalpies by 0.04 eV per atom on average."}, "notes": ["A learned potential took the relaxation's first steps, and DFT finished it. No distortion of lower symmetry was looked for, except any that an order of spins or orbitals brings, so the crystal may be unstable against one.", "The values with spin–orbit coupling rest on a further run, with no atom moved and the spins started along c. All the others leave it out.", "The hull is built from a list of measured and predicted phases of these elements, in the same method. Most of those were relaxed by a learned potential and then loosely by DFT, which in a few left the potential's cell as it was.", "The energies of the metals with a U, and of O₂, F₂ and Cl₂, each have a shift that is fitted to measured formation enthalpies.", "A label such as Cl1 counts that element's sites, in the structure's order.", "The formation energy is relative to bcc Cs, bcc Rb, uranium's fitted energy and Cl₂'s fitted energy.", "Our list of phases has no other structure of this formula, so none was compared.", "The moments on uranium are the spins alone, without the orbital moment, which opposes the spin and is usually as large or larger. The real moments on uranium, and their order, may be quite different, or they may vanish.", "Uranium has no stable isotope, so this crystal is radioactive.", "The formation energy isn't corrected for spin–orbit coupling.", "In our tests on UO₂, CeO₂ and CeF₃, the gap in r²SCAN+U was about 1 to 3 eV too narrow (against the measured gaps in Chen and Kaltsoyannis, J. Phys. Chem. C 126, 11426, 2022; Lukens et al., Chemical Science, 2023; and Itoh et al., Journal of Luminescence, 2009).", "With spin–orbit coupling a gap in r²SCAN+U is usually too narrow, so it needn't be nearer the real one than the gap without.", "r²SCAN+U can choose the wrong magnetic order, or give one to a crystal that really has none."], "caution": "Some of these results are doubtful; see the notes after them.", "structure": {"origin_choice": 2, "cell": {"a": 7.889, "b": 11.644, "c": 8.949}, "sites": [["Cs", "4e", 0.25, 0.0368, 0.1834], ["Rb", "2a", 0.25, 0.25, 0.6987], ["U", "2b", 0.25, 0.75, 0.7931], ["Cl", "4e", 0.25, 0.513, 0.7989], ["Cl", "4f", 0.0146, 0.25, 0.4062], ["Cl", "4f", 0.5099, 0.25, 0.9797]], "relaxed_in": "r²SCAN+U (U = 1 eV on uranium)", "before_relaxation": {"source": "a calculated one from the Alexandria database", "space_group": "Pmmn", "origin_choice": 2, "cell": {"a": 8.007, "b": 11.771, "c": 8.931}, "sites": [["Cs", "4e", 0.25, 0.0378, 0.1857], ["Rb", "2a", 0.25, 0.25, 0.7022], ["U", "2b", 0.25, 0.75, 0.7896], ["Cl", "4e", 0.25, 0.5159, 0.7956], ["Cl", "4f", 0.0098, 0.25, 0.4103], ["Cl", "4f", 0.5133, 0.25, 0.9839]]}}, "values": {"formation_energy_eV_per_atom": -2.28, "energy_above_hull_meV_per_atom": 29, "band_gap_eV": 2.24, "gap_is_direct": true, "least_direct_gap_eV": 2.24, "density_g_per_cm3": 3.24, "volume_Å3_per_atom": 41.1, "magnetic_order": "ferromagnetic", "kind_of_order_is_decided_in_this_method": false, "net_moment_μB_per_formula_unit": 3.0, "band_gap_with_spin_orbit_eV": 1.99, "dimensions_of_bonding": 3, "is_polar": false, "nearest_neighbours_Å": {"U–Cl": 2.75, "Rb–Cl": 3.19, "Cs–Cl": 3.49}, "neighbours": {"Cs": "9 Cl at 3.49 to 4.11 Å", "Rb": "6 Cl (2 at 3.19, 2 at 3.21 and 2 at 3.25 Å)", "U": "6 Cl (2 at 2.75, 2 at 2.76 and 2 at 2.78 Å) [UCl₆ octahedron, angles 86 to 99°]", "Cl1": "1 U at 2.76 Å, 1 Rb at 3.19 Å and 3 Cs (1 at 3.49 and 2 at 3.96 Å)", "Cl2": "1 U at 2.75 Å, 1 Rb at 3.21 Å and 2 Cs at 3.69 Å", "Cl3": "1 U at 2.78 Å, 1 Rb at 3.25 Å and 4 Cs (2 at 3.70 and 2 at 4.11 Å)"}, "lowest_mixture_of_other_formulas": [{"formula": "Cs3UCl6", "space_group": "C2/c", "share_of_atoms": 0.667, "formation_energy_eV_per_atom": -2.317, "structure_is_by_analogy": true}, {"formula": "Rb2UCl5", "space_group": "Pnma", "share_of_atoms": 0.267, "formation_energy_eV_per_atom": -2.313, "structure_is_from": "the Materials Project"}, {"formula": "RbCl", "space_group": "Fm-3m", "share_of_atoms": 0.067, "formation_energy_eV_per_atom": -2.213, "structure_is_from": "the Materials Project"}], "energy_above_that_mixture_meV_per_atom": 29}, "notes_on_the_results": {"notes": ["The magnetic order is undecided, since the lowest states are too close to rank with confidence. The spins lie 7.9 Å or more apart and hardly couple, so they would be paramagnetic at all but the lowest temperatures.", "Occupations of the f shells' natural orbitals, out of 1 for each spin, with U = 1 eV on uranium: U, majority 1.00 × 3, 0.05, 0.04 × 2, 0.00 and minority 0.04 × 3, 0.01 × 3, 0.00. These 5f orbitals are found without spin–orbit coupling, which would mix them, so the real states are combinations of them.", "The electrons with a U may settle in several states, and this is the lowest that a search found in this cell.", "The band gap is direct, at Γ. Both edges of the gap belong to the majority spin. The valence bands are as high at the zone-boundary point k = (0, 0.5, 0.5), to within 0.01 eV. Here k is in the reciprocal axes of the conventional cell."]}, "run_times": {"relaxation_and_ground_state": ["The learned potential PET-OMat, first guess at the structure, which DFT may not use (20 atoms): 9 s on 4 vCPUs (AMD EPYC).", "r²SCAN+U single point, 9 runs (20 atoms): from 50 s (8 k-points, spin-polarised, light settings) to 3.0 min (18 k-points, spin-polarised) on 4 vCPUs (Intel Xeon), summing to 13 min.", "r²SCAN+U single point, 4 runs (40 atoms, spin-polarised, light settings): from 39 s to 93 s (both of those: 8 k-points) on 16 vCPUs, summing to 3.6 min.", "r²SCAN+U search for the lowest filling of the orbitals, 2 runs (20 atoms, 4 k-points, spin-polarised, light settings): 37 s to 7.8 min each on 4 vCPUs (Intel Xeon).", "r²SCAN+U relaxation, 3 runs (20 atoms, spin-polarised): from 1.9 min (72 k-points, 2 steps) to 4.8 min (18 k-points, 9 steps) on 16 vCPUs (Intel Xeon), summing to 10 min.", "r²SCAN+U single point with band energies, 3 runs (20 atoms, spin-polarised): from 27 s (8 k-points, bands at 15 k-points) to 2.4 min (72 k-points, bands at 48 k-points) on 16 vCPUs (Intel Xeon), summing to 4.7 min.", "r²SCAN+U+SOC single point with band energies, 2 runs (20 atoms, 8 k-points): 6.3 min (bands at 15 k-points) and 20 min (with a search for the band edges over many further k-points) on 16 vCPUs (Intel Xeon).", "Together these used 13 vCPU-hours."]}}